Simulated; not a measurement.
{"formula": "Co12Zn2P7", "space_group": "P-6", "property": "Bader charges", "method": {"name": "r²SCAN, with Bader's analysis of the density", "program": "our DFT code", "known_error": "In our tests on over 100 crystals, our DFT code's and VASP's mean charges of an element differed by 0.01 e in the median, and by about 0.3 e at most, in perchlorates, where our DFT code's match a calculation with all the electrons."}, "notes": ["Sites are numbered by element in the order of the structure's list, and are given only where an element's atoms differ by 0.05 e or more.", "A Bader charge is not an oxidation state: in a salt it's usually smaller, and in an alloy it also counts how the atoms share the space.", "Our own script averages the atoms' charges, and gives any maximum of the density on a bond between two like atoms of a non-metal or metalloid to those atoms.", "Electrons between the atoms, as in an electride, count as an atom's unless the density has a maximum there.", "The remaining notes are on the crystal's structure and ground state.", "r²SCAN puts the magnetic metals Cr, Fe and Co too low in energy beside many of their compounds, so one that has been made can seem unstable, most of all where that element is among its competing phases.", "r²SCAN can give a metal moments that are too large, or that the real one lacks, and can choose the wrong order."], "caution": "The crystal's structure or ground state is in some doubt; see the notes after the results.", "structure": {"cell": {"a": 8.967, "c": 3.339}, "sites": [["Co", "3j", 0.1164, 0.4105, 0], ["Co", "3j", 0.3951, 0.2097, 0], ["Co", "3k", 0.044, 0.782, 0.5], ["Co", "3k", 0.5345, 0.0914, 0.5], ["Zn", "1a", 0, 0, 0], ["Zn", "1d", "1/3", "2/3", 0.5], ["P", "1e", "2/3", "1/3", 0], ["P", "3j", 0.0708, 0.6272, 0], ["P", "3k", 0.2619, 0.0369, 0.5]], "relaxed_in": "r²SCAN", "starting_structure": "a guess, made by putting other elements into another crystal's structure, and relaxing or resizing it with learned potentials"}, "values": {"mean_charges_e": {"Co": 0.16, "Zn": 0.72, "P": -0.47}, "charges_of_unlike_sites_e": {"Co1": 0.11, "Co2": 0.08, "Co3": 0.1, "Co4": 0.33, "P1": -0.4, "P2": -0.48, "P3": -0.48}, "mean_basin_volumes_Å3": {"Co": 10.0, "Zn": 11.3, "P": 12.9}}, "ground_state": {"method": "r²SCAN", "program": "our DFT code", "energy_above_hull_meV_per_atom": 42, "magnetic_order": "ferromagnetic", "kind_of_order_is_decided_in_this_method": false}, "notes_on_the_results": {"notes": ["The remaining notes are on the crystal's structure and ground state.", "The magnetic order is undecided, since the lowest states are too close to rank with confidence."]}, "run_times": {"this_property": ["Our DFT code, r²SCAN single point with Bader charges (21 atoms, 540 k-points, spin-polarised): 2.5 min on 16 vCPUs (AMD EPYC)."]}}